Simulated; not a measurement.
{"formula": "C", "space_group": "Fd-3m", "property": "the optical frequencies, with the atoms that move in each", "method": {"name": "lattice dynamics at Γ, starting from the crystal as relaxed in AM05", "program": "VASP 6.6.1", "run_in": "AM05", "as_run": ["VASP calculated the vibrations at Γ from displacements in AM05, for the relaxed crystal."], "in_general": "The harmonic frequencies at the zone centre of the primitive cell are calculated in the ground state's own method and magnetic order, for a metal or an insulator. They leave out the longitudinal shift, anharmonicity and the rest of the zone, so they can't show that a crystal is stable. Against 15 or more crystals' measurements, r²SCAN's and HSE06's highest frequency was typically 2 or 3% off, more if soft. Our DFT code gives the force constants, or VASP the forces on displaced atoms, from which our own scripts take them. The scripts impose the crystal's symmetry and the acoustic sum rule, and find the modes."}, "notes": ["VASP calculated the vibrations at Γ from displacements in AM05, for the relaxed crystal."], "structure": {"origin_choice": 2, "cell": {"a": 3.551}, "sites": [["C", "8a", 0.125, 0.125, 0.125]], "relaxed_in": "AM05", "starting_structure": "a measured one from the Crystallography Open Database"}, "values": {"lowest_optical_vibration_at_Γ_in_cm⁻¹": 1313, "highest_vibration_at_Γ_without_the_longitudinal_shift_in_cm⁻¹": 1313}, "notes_on_the_results": {"notes": ["Optical vibrations at Γ in cm⁻¹: 1313 (×3).", "The root mean square of all the frequencies at Γ, with the three acoustic ones as zero, is 929 cm⁻¹."]}, "run_times": {"this_calculation": ["VASP, AM05 forces in one displaced cell for Γ phonons (2 atoms, 9×9×9 k-mesh): 6 s on 16 vCPUs (Intel Xeon)."]}}